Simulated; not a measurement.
{"property": "capture of carriers at a defect's level", "host": "α-Al₂O₃", "formula": "Al2O3", "space_group": "R-3c", "defect": "Y on a site of Al next to a vacancy of O", "symbol": "Y_Al–v_O", "level": "(+2/+1)", "method": "Every value is calculated by DFT, and not measured, in our plane-wave PAW DFT code. Each is under its method's name: the screened hybrid HSE06; DD-r²SCAN, which is r²SCAN with a share of 1/ε∞ = 0.322 of unscreened exact exchange; the middle-range hybrid HISS; or plain r²SCAN, whose gap is too narrow. The cell has 190 sites, on r²SCAN's lattice, with one mean-value k-point and smooth cutoffs centred on 510 eV (HSE06 and HISS) and 540 eV (DD-r²SCAN and r²SCAN). Each charge's start came from a search of many sites, shapes and spins in r²SCAN and HSE06, on an earlier build. HSE06 relaxed those starts. To find two states that a downhill path joins, one charge's structure is then given the other charge and relaxed. Each method relaxed both states at those spins, and followed each along the line through the minima, with closed shells kept unpolarised. Lower electronic states were searched for at both minima's structures, and not at the other points. The points take a looser SCF tolerance than the default, which moved a test's energy by under 0.2 meV. Where the carrier leaves its orbital on the defect, the difference of the two curves is extended as a straight line. Levels have Kumagai and Oba's correction (Phys. Rev. B 89, 195205), and count from that method's own band edges. The ions beyond the cell are added, as a second vibration that a point charge displaces, to the relaxation energies, Huang–Rhys factors, light, barriers and cross-sections. Cross-sections follow Alkauskas, Yan and Van de Walle (Phys. Rev. B 90, 075202), on each method's anharmonic curves. All take HSE06's electron–phonon coupling with the bands within 26 meV of the edge, uncorrected for the cell's charge, and a point charge's Sommerfeld factor at HSE06's harmonic mean mass. That analysis is by our own code. There is no spin–orbit coupling, dispersion term, vibrational entropy or narrowing of the gap by vibrations.", "lab_check": {"result": "This kind missed most of the marks that were set before it was compared with measurements. Only its levels passed. The figures are HSE06's, mostly for Si, Ge and GaN, and no gate oxide or silicon nitride was checked.", "levels": "Passed in HSE06 and DD-r²SCAN, and missed in the other two. 55 of 57 were found, and missed by 0.13 eV on average (10% of the gap), and by up to 0.67. DD-r²SCAN's missed by 0.13, HISS's by 0.18 and r²SCAN's by 0.28. Differences within a host missed by 0.14 eV, which is 90% of their mean size, though those over 0.2 eV had the right sign in 93% of pairs. The only three in oxides (Ga₂O₃ and ZnO) were all about 0.4 eV too shallow (34 to 71% of their depth). HSE06's gaps of GaN and AlN are 8% too narrow, and the other hybrids' 5 to 16% too wide. Oxides' gaps may be further off.", "relaxation_energies": "Missed. 20 were too large by 0.17 eV on average (53% of the measured mean), as an offset and not a factor, and the other hybrids' were larger still. In GaN about 0.07 eV of that comes from how the measured ones are defined. Changes within a host were good to 28%, and those over 0.1 eV had the right sign in 96% of pairs. Ten phonon energies were 37% too low, largely as they leave out the ions beyond the cell.", "light": "Missed. All 16 energies were too low, by 0.45 eV on average (17%; DD-r²SCAN's missed by 12% and HISS's by 11%) and by up to 1.3 in ZnO, though changes over 0.2 eV within a host all had the right sign. Ten widths in GaN were within 11% on average, but their order was unreliable.", "cross_sections": "Missed badly. 30 of 44 got a value. The 16 that release under three times their relaxation energy were off by a median factor of 10, and by up to 10⁵. The other 14 were off by a median factor of about 6,000, and by up to 10¹⁰ or more, nearly all too low, as were all 7 at attractive centres.", "barriers": "Missed. The cross-sections' own had a value for only 11, which missed by 0.02 eV on average, or as much as their size. Of the 16 classical barriers on the curves, 8 were under 0.1 eV, and the rest were 0.12 to 2.3 eV. So a high barrier or a small cross-section here doesn't show that the real capture is slow."}, "known_error": "A random sample, of 69 levels of 25 defects, was repeated in HSE06 in a cell about twice as large, at one k-point. In gaps over 2 eV the levels moved by 0.3% of the gap on average, the relaxation energies by 1.5% of their mean and the barriers by 5% of theirs. In narrower gaps those were 1.3%, 7% and 27%, the last mostly in a few cases. Cross-sections typically moved under twofold, but at worst by over 10⁵ (in Ge). By the later, fuller set of those repeats, about one in nine distances between the minima, and one in seven Huang–Rhys factors, moved by 10% or more. Searching 26 crossings in all coordinates changed their barriers by about 20% of their mean, and lowered 5 by over 0.1 eV. In a small cell, VASP's HSE06 repeated 172 sums of the two relaxation energies to 0.3% of their mean in the wider gaps, and to 0.5% in the narrower. In one more it ended in another electronic state, and was 55% higher. A barrier that rests on an extended curve is rough. Searching 61 defects again, with three times the random moves, found a lower state at 7 of their 183 stable charges (4%).", "definitions": "Q is the mass-weighted distance along the straight line from the higher charge's minimum (x = 0) to the lower's (x = 1). A charge's relaxation energy is its energy at the other's structure above its own minimum. Its phonon energy is from the cell's curvature along Q about that minimum, and its Huang–Rhys factor counts the phonons in its relaxation. A barrier on the curves is the least classical energy at which the two states meet, with the carrier at its band's edge. Tunnelling or a crossing off the line can make a real activation energy far lower, and a repulsive centre's field adds to it. Marcus's is (released − λ)²/4λ, for the mean relaxation energy λ, where the two are within twofold. A capture is inverted if it releases more than the final charge's relaxation energy. Light's energies are vertical ones, between the level and that band's edge. They're given where they lie in the gap and both charges keep the carrier on the defect, and don't show that it glows. A width is at half height, for a Gaussian. It takes one vibration along the line for all those in the cell, and so is narrower than they would give wherever soft and stiff ones both take part. A cross-section is for direct capture by many phonons alone, into one final structure, and is the coefficient over √(3kT/m), with the density-of-states mass. It leaves out capture through excited or hydrogen-like states, other vibrations, Auger capture and light, so a real one can be far larger. The carrier is taken to be in its band, though many oxides trap holes by themselves. A host's atom between the sites, with an empty site beside it, has sometimes just swung aside by about 1 Å, with its bonds whole. A small v is a vacancy.", "notes_with_values_in_HSE06_unless_they_name_another_method": ["Some of these results are doubtful; see the notes after them."], "band_gap_eV": {"HSE06": 8.11, "DD-r²SCAN": 10.15, "HISS": 9.45, "r²SCAN": 7.15}, "level_above_valence_band_eV": {"HSE06": 3.29, "DD-r²SCAN": 4.29, "HISS": 3.95, "r²SCAN": 2.46}, "distance_between_the_minima_u½Å": {"HSE06": 1.64, "DD-r²SCAN": 1.65, "HISS": 1.66, "r²SCAN": 1.64}, "longest_move_of_an_atom_Å": {"HSE06": 0.18, "DD-r²SCAN": 0.18, "HISS": 0.19, "r²SCAN": 0.18}, "part_of_each_relaxation_energy_from_ions_beyond_the_cell_eV": 0.39, "states": [{"charge": 2, "net_spin_μB": 0, "structure_in_HSE06": "One Y lies 0.42 Å from a 6-fold site of Al, with 9 O at 2.06 to 3.04 Å. A 4-fold site of O is empty, 1.52 Å from the Y.", "relaxation_energy_eV": {"HSE06": 1.38, "DD-r²SCAN": 1.46, "HISS": 1.48, "r²SCAN": 1.35}, "phonon_energy_meV": {"HSE06": 55, "DD-r²SCAN": 57, "HISS": 57, "r²SCAN": 54}, "Huang_Rhys_factor": {"HSE06": 21.0, "DD-r²SCAN": 22.0, "HISS": 23.0, "r²SCAN": 21.0}}, {"charge": 1, "net_spin_μB": 1, "structure_in_HSE06": "One Y lies 0.44 Å from a 6-fold site of Al, with 9 O at 2.07 to 3.04 Å. A 4-fold site of O is empty, 1.52 Å from the Y.", "relaxation_energy_eV": {"HSE06": 1.38, "DD-r²SCAN": 1.44, "HISS": 1.46, "r²SCAN": 1.36}, "phonon_energy_meV": {"HSE06": 56, "DD-r²SCAN": 58, "HISS": 58, "r²SCAN": 56}, "Huang_Rhys_factor": {"HSE06": 21.0, "DD-r²SCAN": 22.0, "HISS": 22.0, "r²SCAN": 21.0}}], "electron_capture": {"reaction": "Y_Al–v_O(+2) + e⁻ → Y_Al–v_O(+1)", "centre": "attractive", "energy_released_eV": {"HSE06": 4.82, "DD-r²SCAN": 5.85, "HISS": 5.5, "r²SCAN": 4.69}, "barrier_on_the_curves_eV": {"DD-r²SCAN": "over 2.5", "HISS": "over 2.5"}, "Marcus's_barrier_eV": {"HSE06": 2.14, "DD-r²SCAN": "over 2.5", "HISS": "over 2.5", "r²SCAN": 2.06}, "emitted_light_eV": {"HSE06": 3.44, "DD-r²SCAN": 4.41, "HISS": 4.04, "r²SCAN": 3.33}, "its_width_at_0_K_eV": {"HSE06": 0.73, "DD-r²SCAN": 0.74, "HISS": 0.75, "r²SCAN": 0.72}, "absorbed_light_that_frees_the_carrier_eV": {"HSE06": 6.2, "DD-r²SCAN": 7.32, "HISS": 6.98, "r²SCAN": 6.03}, "doubts_on_the_cross_section": "In HSE06 the capture releases over three times its relaxation energy, where one vibration gives far too little, and other routes usually take over. An attractive centre often captures much faster through its hydrogen-like states.", "direct_multiphonon_cross_section_at_300_K_cm²": {"HSE06": "under 1e-24", "DD-r²SCAN": "under 1e-24", "HISS": "under 1e-24", "r²SCAN": "under 1e-24"}, "in_HSE06": {"coupling_eV_per_u½Å": 0.11, "coupling_taken_at": "Y_Al–v_O(+1)", "Sommerfeld_factor_at_300_K": 20.0}}, "hole_capture": {"reaction": "Y_Al–v_O(+1) + h⁺ → Y_Al–v_O(+2)", "centre": "repulsive", "energy_released_eV": {"HSE06": 3.29, "DD-r²SCAN": 4.29, "HISS": 3.95, "r²SCAN": 2.46}, "Marcus's_barrier_eV": {"HSE06": 0.66, "DD-r²SCAN": 1.39, "HISS": 1.04, "r²SCAN": 0.23}, "emitted_light_eV": {"HSE06": 1.91, "DD-r²SCAN": 2.83, "HISS": 2.47, "r²SCAN": 1.12}, "its_width_at_0_K_eV": {"HSE06": 0.73, "DD-r²SCAN": 0.76, "HISS": 0.76, "r²SCAN": 0.72}, "absorbed_light_that_frees_the_carrier_eV": {"HSE06": 4.67, "DD-r²SCAN": 5.74, "HISS": 5.41, "r²SCAN": 3.82}, "doubts_on_the_cross_section": "The coupling along the line is very weak, as it is where symmetry forbids it, so other vibrations, or a band just past the edge, may carry the capture.", "direct_multiphonon_cross_section_at_300_K_cm²": {"HSE06": "under 1e-24", "DD-r²SCAN": "under 1e-24", "HISS": "under 1e-24", "r²SCAN": 9.7e-23}, "in_HSE06": {"coupling_eV_per_u½Å": 0.0011, "coupling_taken_at": "Y_Al–v_O(+2)", "Sommerfeld_factor_at_300_K": 0.0013}}, "agreement_between_methods": {"the_level_lies": {"in the gap's lower half": "HSE06, DD-r²SCAN, HISS and r²SCAN"}, "the_lower_barrier_on_the_curves_is": {"the hole's": "HSE06, DD-r²SCAN, HISS and r²SCAN"}, "the_electron's_capture_is": {"inverted": "HSE06, DD-r²SCAN, HISS and r²SCAN"}, "the_hole's_capture_is": {"inverted": "HSE06, DD-r²SCAN, HISS and r²SCAN"}, "range_of_λ_among_the_hybrids_as_percent_of_its_mean": 6}, "atoms_in_HSE06": {"orbital_that_takes_the_carrier": "By Löwdin's projections at x = 0.5 and one k-point, which can make like atoms differ, it has 30% on Y1 (mostly d), 18% on Al2 (mostly p), 10% on Al1 (mostly p) and 7% on Al3 (mostly p), and 1% on the half of the atoms that is furthest from the defect.", "bonds_and_near_distances_that_change_most_Å_from_+2_to_+1": ["Al3–Al2 4.083 → 3.826", "Al1–Al2 3.157 → 2.940", "Al2–Y1 3.213 → 3.058", "O8–Al7 2.297 → 2.186", "Al6–O9 2.098 → 2.010", "O10–Al2 1.751 → 1.834", "Al5–O5 2.034 → 1.955", "O5–Y1 2.875 → 2.946", "O7–Al4 1.970 → 1.906"], "shortest_distances_between_a_vacancy's_neighbours_Å": ["Al–Al 2.96 → 2.83 (2.65 in the perfect crystal)", "Al–Y 2.95 → 2.92 (2.79 in the perfect crystal)", "Al–Al 3.16 → 2.94 (2.79 in the perfect crystal)", "Al–Y 3.21 → 3.06 (3.22 in the perfect crystal)", "Al–Y 3.31 → 3.22 (3.50 in the perfect crystal)", "Al–Al 4.08 → 3.83 (3.50 in the perfect crystal)"], "columns": "atom | place at x = 0, in Å from the defect's middle | move to x = 1, in Å | moments at x = 0 and 1, in μB | Bader charges likewise", "nearest_atoms": ["Y1 | -0.72 -0.05 0.24 | -0.01 -0.01 -0.03 | 0.00 0.26 | 2.19 1.92", "O1 | -1.99 1.50 -0.27 | 0.00 0.03 0.00 | 0.00 0.00 | -1.63 -1.64", "O2 | -1.79 -1.75 -0.25 | -0.01 -0.02 -0.01 | 0.00 0.00 | -1.63 -1.64", "Al1 | 1.56 1.41 -1.67 | -0.02 -0.06 0.07 | 0.00 0.12 | 2.57 2.53", "Al2 | 1.58 -1.72 -1.25 | -0.04 0.16 0.08 | 0.00 0.20 | 2.55 2.25", "O3 | -0.18 -1.39 1.96 | 0.00 0.00 0.00 | 0.00 0.00 | -1.67 -1.67", "O4 | -0.09 1.24 1.98 | -0.01 0.00 -0.01 | 0.00 0.01 | -1.67 -1.68", "Al3 | 1.58 1.48 1.28 | -0.01 -0.05 -0.06 | 0.00 0.08 | 2.56 2.54", "O5 | 0.71 2.41 -0.20 | 0.01 0.07 -0.01 | 0.00 0.03 | -1.72 -1.75", "O6 | -2.38 -0.05 1.93 | -0.02 0.00 0.02 | 0.00 0.01 | -1.66 -1.68", "O7 | 2.82 1.26 -0.24 | 0.07 0.03 0.01 | 0.00 0.04 | -1.72 -1.75", "O8 | -0.18 1.27 -2.20 | -0.02 0.05 -0.06 | 0.00 0.02 | -1.71 -1.72", "O9 | 2.30 -0.08 1.85 | 0.06 0.01 0.05 | 0.00 0.02 | -1.72 -1.74", "O10 | 2.25 -2.76 -2.49 | -0.05 0.05 0.06 | 0.00 0.00 | -1.73 -1.73", "Al4 | 3.87 2.71 -1.08 | -0.01 -0.01 0.00 | 0.00 0.00 | 2.59 2.59", "Al5 | 1.46 4.11 0.63 | -0.01 -0.02 -0.01 | 0.00 0.00 | 2.59 2.59", "Al6 | 3.84 -0.06 3.27 | -0.01 0.00 -0.01 | 0.00 0.00 | 2.59 2.59", "Al7 | -0.97 2.73 -3.78 | 0.01 -0.02 0.02 | 0.00 0.00 | 2.58 2.58"]}, "curves_in_HSE06": {"columns": "x | Q in u½Å | the cell's energy in eV above its own minimum, of Y_Al–v_O(+2) | of Y_Al–v_O(+1). Brackets mark a point that the curve leaves out, as one charge's electrons are changing their state there or before it, and a dash one that wasn't obtained.", "points": ["-1.63 | -2.68 | 2.598 | 6.350", "-1.20 | -1.97 | 1.398 | 4.523", "-0.78 | -1.28 | 0.599 | 3.032", "-0.38 | -0.62 | 0.140 | 1.843", "0.00 | 0.00 | 0.000 | 0.986", "0.25 | 0.41 | 0.062 | 0.560", "0.50 | 0.82 | 0.247 | 0.251", "0.75 | 1.23 | 0.555 | 0.063", "1.00 | 1.64 | 0.986 | 0.000", "1.37 | 2.25 | 1.853 | 0.143", "1.76 | 2.89 | 3.029 | 0.604", "2.15 | 3.54 | 4.479 | 1.404", "2.56 | 4.21 | 6.214 | 2.602"]}, "host_crystal": {"primitive_cell_Å": ["-4.7596 0.0000 0.0000", "2.3798 -4.1219 0.0000", "-2.3798 1.3740 4.3321"], "supercell_matrix": [[-2, -3, -1], [0, 2, -1], [3, 0, -1]], "nearest_image_Å": 12.7, "means_over_directions_in_r²SCAN": {"optical_permittivity": 3.1, "static_permittivity": 10.1, "mean_longitudinal_optical_phonon_meV": 108}, "masses_of_one_band_and_valley_in_HSE06": {"electron": {"density_of_states": 0.38, "harmonic_mean": 0.38}, "hole": {"density_of_states": 2.1, "harmonic_mean": 0.9}}}, "notes_on_the_results": {"notes_with_values_in_HSE06_unless_they_name_another_method": ["This Y_Al–v_O(+2) lies 0.07 eV above the lowest that was found at that charge, and so is metastable. The level between the two charges' lowest states is at 3.36 eV from the valence band's edge."]}, "run_times": ["HSE06 relaxation and search for lower electronic states in our DFT code, 4 runs (189 atoms): 21 to 25 s each on one H100.", "HSE06 in our DFT code: both charges' relaxations, the points of both curves, and the searches for lower electronic states (189 atoms): 168 s on one H100.", "HSE06 relaxation of the perfect supercell, and band edges in the primitive cell, in our DFT code (190 atoms): 22 s on one H200.", "HSE06 electron–phonon couplings with the band edges in our DFT code (189 atoms): 109 s on one H100.", "DD-r²SCAN in our DFT code: both charges' relaxations, the points of both curves, and the searches for lower electronic states (189 atoms): 197 s on one H100.", "DD-r²SCAN relaxation of the perfect supercell, and band edges in the primitive cell, in our DFT code (190 atoms): 14 s on one H200.", "HISS in our DFT code: both charges' relaxations, the points of both curves, and the searches for lower electronic states (189 atoms): 176 s on one H100.", "HISS relaxation of the perfect supercell, and band edges in the primitive cell, in our DFT code (190 atoms): 28 s on one H200.", "r²SCAN in our DFT code: both charges' relaxations, the points of both curves, and the searches for lower electronic states (189 atoms): 708 s on 32 vCPUs (AMD EPYC 9755).", "r²SCAN relaxation of the perfect supercell, and band edges in the primitive cell, in our DFT code (190 atoms): 12 s on 32 vCPUs (AMD EPYC)."]}